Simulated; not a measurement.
{"formula": "Sr2Co3O8", "space_group": "P-1", "property": "infrared spectrum", "method": {"name": "r²SCAN+U (U = 2.3 eV on Co), from the harmonic vibrations at Γ and the Born charges, with those charges from Berry phases, and with the electronic permittivity in HSE06", "program": "dft", "known_error": "In our tests of r²SCAN on 200 measured infrared and Raman lines of 41 crystals, half of the frequencies were within 1.6% and nine in ten within 7%, soft ones worst, but no intensity was compared with a measurement; none of those tests was on a magnet."}, "notes": ["In our tests HSE06's electronic permittivity was 5% below the measured one in MnO, and 7 to 25% below PBEsol+U's in four oxides.", "By symmetry, the optical modes are 18Ag, seen in Raman spectra alone; and 18Au, seen in infrared spectra alone.", "Only a few kinds of bond are examined in naming a mode's motion, so it may also stretch others.", "The magnetic order has less symmetry than the atoms, and the modes are averaged over its domains, so any splitting that it causes is left out.", "The lines are at their harmonic, transverse frequencies. Stability away from Γ wasn't calculated. Intensities are areas, averaged over directions and for a mole of the formula as it's written. A relative one has the largest as 100, and is null where symmetry forbids the line. Only the main shares of the kinetic energy are given.", "The remaining notes are on the crystal's structure and ground state.", "In our tests on oxides, the gap in r²SCAN with a U missed measured ones by 0.5 eV on average, and was about as often too wide as too narrow.", "r²SCAN+U can choose the wrong magnetic order, or give one to a crystal that really has none.", "With a U, an order of the d orbitals can distort a crystal far more than it really does."], "caution": "Some of these results are doubtful; see the notes after them.", "values": {"infrared_active_lines": 18, "strongest_line_cm-1": 536, "its_intensity_km_per_mol": 1892, "total_intensity_km_per_mol": 9313, "highest_polar_longitudinal_frequency_cm-1": 728, "lines": [{"frequency_cm-1": 130, "symmetry": "Au", "relative_intensity": 5, "raman_active": false, "kinetic_energy": "Sr 59%, Co 27%"}, {"frequency_cm-1": 144, "symmetry": "Ag", "relative_intensity": null, "raman_active": true, "kinetic_energy": "Sr 83%"}, {"frequency_cm-1": 148, "symmetry": "Ag", "relative_intensity": null, "raman_active": true, "kinetic_energy": "Sr 93%"}, {"frequency_cm-1": 153, "symmetry": "Au", "relative_intensity": 3, "raman_active": false, "kinetic_energy": "Sr 56%, Co 25%, O 19%"}, {"frequency_cm-1": 157, "symmetry": "Ag", "relative_intensity": null, "raman_active": true, "kinetic_energy": "Sr 98%"}, {"frequency_cm-1": 187, "symmetry": "Au", "relative_intensity": 19, "raman_active": false, "kinetic_energy": "Sr 49%, O 32%, Co 19%"}, {"frequency_cm-1": 227, "symmetry": "Ag", "relative_intensity": null, "raman_active": true, "kinetic_energy": "O 64%, Co 24%"}, {"frequency_cm-1": 259, "symmetry": "Au", "relative_intensity": 11, "raman_active": false, "kinetic_energy": "Co 53%, O 31%, Sr 16%"}, {"frequency_cm-1": 279, "symmetry": "Ag", "relative_intensity": null, "raman_active": true, "kinetic_energy": "Co 67%, O 28%"}, {"frequency_cm-1": 285, "symmetry": "Ag", "relative_intensity": null, "raman_active": true, "kinetic_energy": "O 97%"}, {"frequency_cm-1": 290, "symmetry": "Au", "relative_intensity": 7, "raman_active": false, "kinetic_energy": "Co 74%, O 22%"}, {"frequency_cm-1": 330, "symmetry": "Ag", "relative_intensity": null, "raman_active": true, "kinetic_energy": "O 51%, Co 47%"}, {"frequency_cm-1": 334, "symmetry": "Au", "relative_intensity": 3, "raman_active": false, "kinetic_energy": "O 90%"}, {"frequency_cm-1": 341, "symmetry": "Au", "relative_intensity": 7, "raman_active": false, "kinetic_energy": "O 61%, Co 36%"}, {"frequency_cm-1": 388, "symmetry": "Ag", "relative_intensity": null, "raman_active": true, "kinetic_energy": "O 51%, Co 48%"}, {"frequency_cm-1": 396, "symmetry": "Au", "relative_intensity": 38, "raman_active": false, "kinetic_energy": "O 74%, Co 26%"}, {"frequency_cm-1": 402, "symmetry": "Ag", "relative_intensity": null, "raman_active": true, "kinetic_energy": "O 87%", "motion": "stretches Co–O"}, {"frequency_cm-1": 420, "symmetry": "Au", "relative_intensity": 2, "raman_active": false, "kinetic_energy": "O 62%, Co 37%"}, {"frequency_cm-1": 432, "symmetry": "Ag", "relative_intensity": null, "raman_active": true, "kinetic_energy": "O 63%, Co 37%"}, {"frequency_cm-1": 440, "symmetry": "Ag", "relative_intensity": null, "raman_active": true, "kinetic_energy": "O 98%"}, {"frequency_cm-1": 442, "symmetry": "Au", "relative_intensity": 45, "raman_active": false, "kinetic_energy": "O 84%, Co 16%", "motion": "stretches Co–O"}, {"frequency_cm-1": 459, "symmetry": "Au", "relative_intensity": 21, "raman_active": false, "kinetic_energy": "O 51%, Co 49%", "motion": "stretches Co–O"}, {"frequency_cm-1": 497, "symmetry": "Ag", "relative_intensity": null, "raman_active": true, "kinetic_energy": "O 82%, Co 17%", "motion": "stretches Co–O"}, {"frequency_cm-1": 510, "symmetry": "Au", "relative_intensity": 92, "raman_active": false, "kinetic_energy": "O 80%, Co 20%", "motion": "stretches Co–O"}, {"frequency_cm-1": 516, "symmetry": "Ag", "relative_intensity": null, "raman_active": true, "kinetic_energy": "O 87%", "motion": "stretches Co–O"}, {"frequency_cm-1": 536, "symmetry": "Au", "relative_intensity": 100, "raman_active": false, "kinetic_energy": "O 85%, Co 15%", "motion": "stretches Co–O"}, {"frequency_cm-1": 549, "symmetry": "Ag", "relative_intensity": null, "raman_active": true, "kinetic_energy": "O 96%", "motion": "stretches Co–O"}, {"frequency_cm-1": 564, "symmetry": "Au", "relative_intensity": 31, "raman_active": false, "kinetic_energy": "O 78%, Co 21%", "motion": "stretches Co–O"}, {"frequency_cm-1": 568, "symmetry": "Ag", "relative_intensity": null, "raman_active": true, "kinetic_energy": "O 97%", "motion": "stretches Co–O"}, {"frequency_cm-1": 595, "symmetry": "Ag", "relative_intensity": null, "raman_active": true, "kinetic_energy": "O 88%", "motion": "stretches Co–O"}, {"frequency_cm-1": 595, "symmetry": "Au", "relative_intensity": 29, "raman_active": false, "kinetic_energy": "O 92%", "motion": "stretches Co–O"}, {"frequency_cm-1": 607, "symmetry": "Au", "relative_intensity": 16, "raman_active": false, "kinetic_energy": "O 87%", "motion": "stretches Co–O"}, {"frequency_cm-1": 638, "symmetry": "Ag", "relative_intensity": null, "raman_active": true, "kinetic_energy": "O 99%", "motion": "stretches Co–O"}, {"frequency_cm-1": 645, "symmetry": "Au", "relative_intensity": 6, "raman_active": false, "kinetic_energy": "O 87%", "motion": "stretches Co–O"}, {"frequency_cm-1": 656, "symmetry": "Au", "relative_intensity": 56, "raman_active": false, "kinetic_energy": "O 71%, Co 29%", "motion": "stretches Co–O"}, {"frequency_cm-1": 679, "symmetry": "Ag", "relative_intensity": null, "raman_active": true, "kinetic_energy": "O 97%", "motion": "stretches Co–O"}]}, "structure": {"cell": {"a": 4.981, "b": 5.789, "c": 6.341, "alpha": 115.2, "beta": 106.97, "gamma": 90.52}, "sites": [["Sr", "2i", 0.1788, 0.7202, 0.4477], ["Co", "1a", 0, 0, 0], ["Co", "2i", 0.4961, 0.2542, 1], ["O", "2i", 0.1101, 0.6929, 0.8268], ["O", "2i", 0.1257, 0.1282, 0.8154], ["O", "2i", 0.3981, 0.0813, 0.1831], ["O", "2i", 0.4771, 0.5818, 0.1985]], "relaxed_in": "r²SCAN+U (U = 2.3 eV on Co)", "starting_structure": "a guess, made by putting other elements into another crystal's structure, and relaxing or resizing it with learned potentials"}, "ground_state": {"method": "r²SCAN+U", "program": "dft", "energy_above_hull_meV_per_atom": 70, "magnetic_order": "ferrimagnetic", "kind_of_order_is_decided_in_this_method": false}, "notes_on_the_results": {"notes": ["The second strongest line, at 510 cm⁻¹, is 92% as strong as the strongest, so a small error could make them change places.", "The Born charges, as means over directions and each element's atoms, are 2.79 for Sr, 3.34 for Co and −1.95 for O. A line's dipole needn't follow from the mean Born charges, since their principal values run from 2.15 to 3.91 for Sr, from 0.73 to 6.25 for Co and from −3.14 to −0.73 for O.", "The remaining notes are on the crystal's structure and ground state.", "The crystal's relaxation began in space group C2/m with 13 atoms in the primitive cell, and didn't keep that symmetry.", "Learned potentials relaxed some other structures of this formula and put them higher, and DFT didn't calculate them, so one may still be lower.", "The magnetic order is undecided, since the lowest states are too close to rank with confidence.", "The gap depends on the order: in r²SCAN+U and on the same k-points, another state, with opposed spins and no net moment, has a gap that is 0.11 eV wider."]}, "run_times": {"this_property": ["r²SCAN+U finite-difference Γ-point phonons with their ground state (13 atoms, 112 k-points, spin-polarised): 9.2 min on 16 vCPUs (AMD EPYC).", "r²SCAN+U single point with Berry-phase polarisation, 79 runs (13 atoms, 150 k-points, spin-polarised): 10 to 48 s each on 16 vCPUs, summing to 30 min.", "HSE06 single point (13 atoms, 36 k-points, spin-polarised): 4.3 min on 16 vCPUs (AMD EPYC).", "HSE06 DFPT permittivity and Born charges with their ground state (13 atoms, 36 k-points, further k-points of its own for the field's response, spin-polarised): 6.4 min on 16 vCPUs (AMD EPYC).", "Together these used 13 vCPU-hours."]}}